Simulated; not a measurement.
{"formula": "Sr2CuO2(CO3)", "space_group": "I4/m", "property": "surface energy and band edges", "of": {"face": "(1 1 2)", "terminations": ["O, with O at 0.43 Å, half a plane of Cu2C2 at 0.71 Å and Sr at 1.60 Å beneath it as cut", "O, with O at 0.43 Å, half a plane of Cu2C2 at 0.71 Å and Sr at 1.60 Å beneath it as cut"]}, "method": {"name": "r²SCAN on a slab", "program": "dft"}, "notes": ["The cut isn't flat, but goes round some atoms.", "The cut breaks 19.5 Sr–O (2.57 to 2.90 Å) and 3.9 Cu–O (1.95 Å) bonds per nm², besides 3.9 Cu–O (2.71 Å) contacts, for the two new faces together.", "The slab's two sides end in the same planes, but their atoms may lie differently, so its energy and stress are their means, and any pair of numbers has one for each.", "The slab is bare and stoichiometric. A learned potential (PET-OMat) chose its cut and starting positions, from which r²SCAN relaxed it, with its middle held.", "The remaining notes are on the crystal's structure and ground state.", "r²SCAN can choose the wrong magnetic order, or give one to a crystal that really has none."], "caution": "Some of these results are doubtful; see the notes after them.", "structure": {"cell": {"a": 7.788, "c": 15.051}, "sites": [["Sr", "4e", 0, 0, 0.1284], ["Sr", "4e", 0, 0, 0.3518], ["Sr", "8g", 0, 0.5, 0.1356], ["Cu", "8f", 0.25, 0.25, 0.25], ["C", "8h", 0.2447, 0.2642, 0], ["O", "8h", 0.0783, 0.266, 0], ["O", "16i", 0.0001, 0.2499, 0.2397], ["O", "16i", 0.1744, 0.2367, 0.4258]], "relaxed_in": "r²SCAN", "starting_structure": "a calculated one from the Materials Project", "slab": {"atoms": 180, "thickness_A": 22.2, "surface_cell": {"a": 9.33, "b": 11.01, "gamma": 90.0}}}, "values": {"mean_surface_energy_J_per_m2": null, "ionisation_energy_eV": null, "electron_affinity_eV": null}, "ground_state": {"method": "r²SCAN", "program": "dft", "energy_above_hull_meV_per_atom": 23, "magnetic_order": "antiferromagnetic"}, "notes_on_the_results": {"notes": ["More than 3.5 Å below the face, neighbouring atoms move 0.5 Å against each other as the slab relaxes, so it may no longer be a piece of this crystal. So its figures are unreliable, and none is given as a value.", "The remaining notes are on the crystal's structure and ground state.", "The crystal's relaxation began in space group I-4 with 36 atoms in the primitive cell, and ended within 0.03 Å of the higher symmetry of space group I4/m.", "Without a U, the gap in r²SCAN of a compound with moments on an open d shell can be several times too narrow."], "on_the_method": {"known_error": "None applies, since it gives no value."}}, "run_times": {"this_property": ["The learned potential PET-OMat, first guess at the structure, which DFT may not use (36 atoms): 14 s on 4 vCPUs (AMD EPYC).", "The learned potential PET-OMat, screening and relaxations of candidate slabs, 5 runs: from 9 s (at most 96 atoms) to 18 min (at most 200 atoms, 11 faces) on 16 vCPUs (Intel Xeon), summing to 33 min.", "r²SCAN relaxation in a fixed cell, 9 runs (spin-polarised, cell with vacuum): from 2.2 min (72 atoms, 9 k-points, 6 steps) to 13 min (108 atoms, 6 k-points, 20 steps) on 16 vCPUs (AMD EPYC), summing to 52 min.", "r²SCAN single point, 19 runs (spin-polarised): from 56 s (72 atoms, 6 k-points, cell with vacuum) to 15 min (180 atoms, 12 k-points, cell with vacuum) on 16 vCPUs (AMD EPYC), summing to 78 min.", "r²SCAN single point, 3 runs (180 atoms, spin-polarised, cell with vacuum): from 7.8 min (12 k-points) to 18 min (30 k-points) on 32 vCPUs, summing to 39 min.", "r²SCAN single point with band energies, 6 runs (spin-polarised): from 16 s (36 atoms, 16 k-points, bands at 1 k-point) to 20 min (180 atoms, 12 k-points, bands at 14 k-points, cell with vacuum) on 16 vCPUs, summing to 53 min.", "HSE06 single point with band energies (36 atoms, 16 k-points, bands at 1 k-point, spin-polarised): 2.0 min on 16 vCPUs (AMD EPYC).", "HSE06 single point, 3 runs (72 atoms, spin-polarised, cell with vacuum): from 6.8 min (6 k-points) to 10 min (9 k-points) on 16 vCPUs (AMD EPYC), summing to 26 min.", "Together these used 86 vCPU-hours.", "These runs were for 5 cuts of its faces together."]}}